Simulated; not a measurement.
{"formula": "Ra2HfSe2S2", "space_group": "I4/mmm", "property": "relaxed structure and formation energy", "method": {"name": "r²SCAN+rVV10", "program": "dft", "known_error": "On compounds with a large volume per atom in our tests, it missed measured formation enthalpies by 0.06 eV per atom and volumes by 1.7% on average."}, "notes": ["A learned potential took the relaxation's first steps, and DFT finished it. No distortion of lower symmetry was looked for, except any that an order of spins or orbitals brings, so the crystal may be unstable against one.", "The values with spin–orbit coupling rest on a further run, with no atom moved. All the others leave it out.", "The hull is built from a list of measured and predicted phases of these elements, in the same method. Most of those were relaxed by a learned potential and then loosely by DFT, which in a few left the potential's cell as it was.", "In our tests the cohesive energies of 22 transition metals missed by 0.4 eV per atom on average, and a compound carries its elements' errors in proportion.", "The formation energy is relative to bcc Ra, hcp Hf, trigonal Se and orthorhombic S₈.", "Our list of phases has no other structure of this formula, so none was compared.", "Nearly all the compounds of Ra from which the hull is built are copies of like elements' compounds, so a missing competing phase is likelier than usual.", "Radium has no stable isotope, so this crystal is radioactive.", "With spin–orbit coupling a gap in r²SCAN+rVV10 is usually too narrow, so it needn't be nearer the real one than the gap without."], "caution": "Some of these results are doubtful; see the notes after them.", "values": {"formation_energy_eV_per_atom": -2.173, "energy_above_hull_meV_per_atom": 0, "cohesive_energy_eV_per_atom": 5.26, "band_gap_eV": 1.05, "gap_is_direct": true, "least_direct_gap_eV": 1.05, "density_g_per_cm3": 6.81, "volume_Å3_per_atom": 29.7, "magnetic_order": "none", "formation_energy_with_spin_orbit_eV_per_atom": -2.17, "band_gap_with_spin_orbit_eV": 0.91, "least_direct_gap_with_spin_orbit_eV": 0.91, "dimensions_of_bonding": 3, "is_polar": false, "nearest_neighbours_Å": {"Hf–S": 2.49, "Hf–Se": 2.7, "Ra–Se": 3.33}, "neighbours": {"Ra": "5 Se (1 at 3.33 and 4 at 3.54 Å) and 4 S at 3.41 Å", "Hf": "4 S at 2.49 Å and 2 Se at 2.70 Å [HfS₄Se₂ octahedron]", "Se": "1 Hf at 2.70 Å and 5 Ra (1 at 3.33 and 4 at 3.54 Å)", "S": "2 Hf at 2.49 Å (180° apart) and 4 Ra at 3.41 Å"}, "lowest_mixture_of_other_formulas": [{"formula": "Ra3Hf2S7", "space_group": "I4/mmm", "share_of_atoms": 0.49, "formation_energy_eV_per_atom": -2.187, "structure_is_by_analogy": true}, {"formula": "Ra2HfSe4", "space_group": "I4/mmm", "share_of_atoms": 0.429, "formation_energy_eV_per_atom": -2.01, "structure_is_by_analogy": true}, {"formula": "RaSe", "space_group": "Fm-3m", "share_of_atoms": 0.082, "formation_energy_eV_per_atom": -2.251, "structure_is_by_analogy": true}], "energy_above_that_mixture_meV_per_atom": -57}, "structure": {"cell": {"a": 4.986, "c": 16.723}, "sites": [["Ra", "4e", 0, 0, 0.3606], ["Hf", "2a", 0, 0, 0], ["Se", "4e", 0, 0, 0.1614], ["S", "4c", 0, 0.5, 0]], "relaxed_in": "r²SCAN+rVV10", "before_relaxation": {"source": "a guess, made by putting other elements into another crystal's structure, with its cell estimated from like compounds, by learned potentials and a fit to DFT's volumes", "space_group": "I4/mmm", "cell": {"a": 5.07, "c": 16.818}, "sites": [["Ra", "4e", 0, 0, 0.3617], ["Hf", "2a", 0, 0, 0], ["Se", "4e", 0, 0, 0.1608], ["S", "4c", 0, 0.5, 0]]}}, "notes_on_the_results": {"notes": ["Through its 5 Se and 4 S, Ra shares faces with 5 Ra and 4 Hf, edges with 4 Ra, and corners with 8 Ra and 1 Hf. Through its 2 Se and 4 S, Hf shares faces with 8 Ra, and corners with 2 Ra and 4 Hf (Hf–S–Hf 180°).", "The relaxed crystal is itself among the listed phases, one built by analogy with a form of Ba₂HfSe₂S₂.", "No moments survive from a start with parallel spins.", "The band gap is direct, at Γ.", "At its size, the gap in r²SCAN+rVV10 is typically 20 to 40% too narrow, by our tests, and can be under half the real one."]}, "run_times": {"relaxation_and_ground_state": ["The learned potential PET-MAD, first guess at the structure, which DFT may not use (7 atoms): 13 s on 4 vCPUs (AMD EPYC).", "r²SCAN+rVV10 single point, 3 runs (7 atoms): from 20 s (243 k-points) to 37 s (75 k-points, spin-polarised) on 4 vCPUs (Intel Xeon), summing to 78 s.", "r²SCAN+rVV10 relaxation (7 atoms, 75 k-points, 6 steps): 75 s on 4 vCPUs (Intel Xeon).", "r²SCAN+rVV10 single point with band energies, 3 runs (7 atoms, 75 k-points): from 18 s (bands at 15 k-points) to 24 s (bands at 14 k-points) on 4 vCPUs (Intel Xeon), summing to 65 s.", "r²SCAN+rVV10+SOC single point with band energies (7 atoms, 32 k-points, bands at 9 k-points): 84 s on 4 vCPUs (Intel Xeon).", "r²SCAN+rVV10+SOC single point with band energies (7 atoms, 32 k-points, with a search for the band edges over many further k-points): 51 s on 16 vCPUs (AMD EPYC).", "Together these used 35 vCPU-minutes."]}}